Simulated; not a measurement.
{"material": "AlN with Sc on 41.7% of the cation sites, as a (0001) film at -1% biaxial strain", "series": ["AlN with n Sc on cation sites, in a cell of 48 formula units, as a film at -1% strain: the number n changes", "AlN with 20 Sc on cation sites, in a cell of 48 formula units, as a film: the strain changes"], "method": "Plane-wave PAW DFT in our DFT code, with static nuclei, in a neutral periodic cell of 48 formula units, Al28Sc20N48. Structures were searched with the learned potential PET-MAD, which also proposed the steps, and relaxed on r²SCAN+rVV10's forces at the k-point (¼, ¼, ¼). Values in r²SCAN, PBEsol and LDA are each relaxed again in that functional, on its own lattice, and HSE06's are single points on the r²SCAN+rVV10 structures. Energies, gaps and charges are taken on four k-points that include Γ, after a search for lower electronic states, which also tries spin in the main method, and in the others if the gap is narrow. A gap is between the last filled and the first empty level there, a defect's included. The smooth cutoff is centred at 570 eV, or 510 eV in HSE06. The film is a bulk cell with no surfaces, whose plane is held at this strain from the same composition's stress-free wurtzite phase (positive is tensile). Its height is free. The cations are in one fixed quasi-random arrangement. Coordinations are Hoppe's effective ones, with their weighted bond lengths. The dopants' and vacancies' sites aren't searched again in the reversed state, so it can differ in energy. Uniform reversal is a climbing elastic band on which the columns of atoms along c are held in step. The atoms are otherwise free. A barrier is its top over the starting state. That top wasn't tested for a second unstable direction, so a lower way may lie beside it. The polarisation is half the charge that a reversal moves along c, by Berry phases. Those phases, and the images' and the reversed state's energies, are at (¼, ¼, ¼). The steepest slope is the field along c at which the band's own path would run downhill throughout. Nothing is relaxed in a field, so it only estimates the intrinsic coercive field. Real films switch by nuclei and moving walls, at lower fields. The free path holds no atoms, and its barrier depends on the cell's size. It was searched with PET-MAD, on which its way between the saddles rests. The other methods have only the saddle that is highest in the main one.", "known_errors": ["The checks against measurements give mean differences, for r²SCAN+rVV10 unless another method is named. Our marks were set beforehand. A value's is in brackets, and changes between compositions or stresses have to be within 50% of their size, with 80% going the right way.", "The polarisation, against the remanent one of AlScN, AlBN, AlYN, AlGdN, GaScN and ZnMgO films: 7% off on 15 values (mark 10%); the changes are 37% off; 6 of 6 go the right way. This met our marks.", "The steepest slope of a uniform reversal's energy against its polarisation, in stress-free cells, against alloy films' coercive fields: 4.0 times as large on 9 values (mark 50%). This missed our marks. In clamped AlScN it's 6 times. Films switch by nuclei and moving walls.", "That slope's relative changes, against those of coercive fields: the changes are 39% off; 12 of 14 go the right way. This met our marks.", "Barriers have no measured values. Other dopants weren't checked, nor the effects of vacancies.", "VASP's r²SCAN+rVV10 differs by 1% on 6 barriers (of 228 meV per formula unit on average).", "In undoped crystals, on 24 barriers (of 409 meV per formula unit on average), the differences from the RPA are 3% for r²SCAN+rVV10, 4% for r²SCAN, 8% for PBEsol, 4% for LDA and 2% for HSE06.", "The free path is searched twice, the second time harder, and the lower sound one is kept. ", "Our DFT code warns that the Berry phases' mesh is coarse, but 2×2×4 k-points changed 7 polarisations by 0.2% at most.", "Another quasi-random arrangement of the dopants changed 12 uniform barriers by 4% on average, and 19 meV per formula unit at most."], "starting_state": {"r²SCAN+rVV10": {"a_A": 3.275, "c_A": 5.054, "c_over_a": 1.543, "mean_u": 0.3935, "least_and_most_buckling_of_a_column_A": [0.36, 0.65], "volume_per_cation_site_A3": 23.47, "by_element": {"Al": {"coordination": 4.0, "bond_A": 1.907, "bader_charge_e": 2.49}, "Sc": {"coordination": 4.0, "bond_A": 2.068, "bader_charge_e": 1.88}, "N": {"coordination": 3.8, "bond_A": 1.957, "bader_charge_e": -2.23}}, "mean_stress_in_the_plane_GPa": -2.4}, "gap_eV": {"r²SCAN+rVV10": 3.74, "HSE06": 4.66}}, "uniform_reversal": {"by the layered hexagonal structure": {"motion": "Each buckled layer flattens, and buckles the other way.", "barrier_meV_per_formula_unit": {"r²SCAN+rVV10": 235.6, "r²SCAN": 254.7, "PBEsol": 183.0, "LDA": 160.0, "HSE06": 234.5}, "polarisation_uC_per_cm2": {"r²SCAN+rVV10": 110.2, "r²SCAN": 111.7, "PBEsol": 107.2, "LDA": 105.3}, "steepest_slope_as_a_field_there_and_back_MV_per_cm": {"r²SCAN+rVV10": [22.1, 22.3], "r²SCAN": [23.2, 23.4], "PBEsol": [18.1, 18.3], "LDA": [17.0, 17.3]}, "reversed_state's_energy_meV_per_formula_unit": {"r²SCAN+rVV10": -2.8, "r²SCAN": -2.6, "PBEsol": -2.4, "LDA": -2.6}, "r²SCAN+rVV10": {"anions'_mean_travel_against_the_cations_A": 1.075, "effective_charge_of_an_anion_over_that_travel_e": -3.01, "images": {"charge_switched_uC_per_cm2": [0.0, 7.4, 17.9, 32.5, 52.3, 78.9, 110.0, 141.8, 168.5, 188.2, 202.6, 213.1, 220.5], "energy_meV_per_formula_unit": [0.0, 10.1, 40.2, 87.4, 146.6, 207.5, 235.0, 206.3, 144.1, 84.8, 37.8, 7.5, -2.8], "largest_force_left_eV_per_A": 0.05}}, "top": {"r²SCAN+rVV10": {"a_A": 3.275, "c_A": 4.53, "c_over_a": 1.383, "mean_u": 0.4996, "least_and_most_buckling_of_a_column_A": [0.0, 0.01], "volume_per_cation_site_A3": 21.04, "by_element": {"Al": {"coordination": 3.5, "bond_A": 1.852, "bader_charge_e": 2.51}, "Sc": {"coordination": 4.2, "bond_A": 2.034, "bader_charge_e": 1.85}, "N": {"coordination": 3.6, "bond_A": 1.913, "bader_charge_e": -2.24}}, "mean_stress_in_the_plane_GPa": -29.4}, "gap_eV": {"r²SCAN+rVV10": 1.54, "HSE06": 2.29}}}}, "lowest_free_path_found": {"search": "PET-MAD relaxed 10 paths, towards 1 reversed state. The one that was kept, by its r²SCAN+rVV10 top, began as the route by the layered hexagonal structure, taken by single columns. It has 20 high summits in PET-MAD, of which r²SCAN+rVV10 refined 1.", "barrier_meV_per_formula_unit": {"r²SCAN+rVV10": 61.8, "r²SCAN": 58.9, "PBEsol": 58.6, "LDA": 58.8, "HSE06": 57.3}, "r²SCAN+rVV10": {"barrier_eV_per_cell": 2.97, "barrier_over_the_lowest_uniform_one": 0.26, "columns_at_the_top": {"under a fifth of the way": 9, "on their way": 1, "over four fifths of the way": 14}}, "top": {"r²SCAN+rVV10": {"a_A": 3.275, "c_A": 5.111, "c_over_a": 1.561, "mean_u": 0.5188, "least_and_most_buckling_of_a_column_A": [-0.69, 0.66], "volume_per_cation_site_A3": 23.73, "by_element": {"Al": {"coordination": 3.9, "bond_A": 1.896, "bader_charge_e": 2.49}, "Sc": {"coordination": 4.0, "bond_A": 2.067, "bader_charge_e": 1.88}, "N": {"coordination": 3.7, "bond_A": 1.948, "bader_charge_e": -2.24}}, "mean_stress_in_the_plane_GPa": -3.7}, "gap_eV": {"r²SCAN+rVV10": 3.4, "HSE06": 4.23}}}, "changes": {"from": "AlN with Sc on 41.7% of the cation sites, as a (0001) film at 0% biaxial strain", "the barrier to uniform reversal by the layered hexagonal structure, in meV per formula unit": {"r²SCAN+rVV10": 65.9, "r²SCAN": 66.8, "PBEsol": 61.0, "LDA": 59.4, "HSE06": 65.3, "methods_agree_on_the_sign": "yes"}, "the barrier on the lowest free path found, in meV per formula unit": {"r²SCAN+rVV10": 5.4, "r²SCAN": 3.6, "PBEsol": 6.8, "LDA": 9.3, "HSE06": 4.0, "methods_agree_on_the_sign": "yes"}, "the polarisation that reverses by the layered hexagonal structure, in μC/cm²": {"r²SCAN+rVV10": 7.8, "r²SCAN": 7.2, "PBEsol": 8.9, "LDA": 10.2, "methods_agree_on_the_sign": "yes"}}, "r²SCAN+rVV10_structure_at_the_top_by_the_layered_hexagonal_structure": {"cell_A": [[9.824, 0.0, 0.0], [0.0, 11.344, 0.0], [0.0, 0.0, 9.061]], "fractional_positions": {"Al": "0.9996 0.0103 0.9615; 0.1584 0.2437 0.9680; 0.9939 0.0040 0.4835; 0.1586 0.2476 0.4789; 0.9919 0.1689 0.7181; 0.1538 0.4135 0.7202; 0.0001 0.6742 0.2240; 0.1659 0.9238 0.2306; 0.9917 0.4997 0.4762; 0.9947 0.6665 0.7198; 0.1629 0.9236 0.7162; 0.3346 0.1657 0.2232; 0.4976 0.4103 0.2271; 0.5064 0.2476 0.4782; 0.5040 0.7455 0.9704; 0.5061 0.9189 0.2271; 0.5094 0.9167 0.7206; 0.8349 0.2516 0.9706; 0.6785 0.0008 0.4794; 0.8328 0.2510 0.4778; 0.6756 0.1630 0.7229; 0.8346 0.4152 0.7184; 0.6670 0.4995 0.9673; 0.8398 0.9131 0.2289; 0.6725 0.4980 0.4794; 0.8343 0.7503 0.4766; 0.6750 0.6678 0.7208; 0.8393 0.9164 0.7174", "Sc": "0.0000 0.1584 0.2268; 0.1593 0.4094 0.2263; 0.9936 0.4966 0.9678; 0.1615 0.7628 0.9719; 0.1542 0.7555 0.4743; 0.3378 0.9971 0.9735; 0.5038 0.2497 0.9738; 0.3387 0.0062 0.4733; 0.3286 0.1693 0.7238; 0.5088 0.4162 0.7201; 0.3300 0.4955 0.9722; 0.3315 0.6684 0.2236; 0.3298 0.4890 0.4749; 0.5092 0.7522 0.4775; 0.3311 0.6709 0.7240; 0.6762 0.9960 0.9691; 0.6670 0.1620 0.2296; 0.8280 0.4203 0.2278; 0.8312 0.7525 0.9690; 0.6684 0.6653 0.2241", "N": "0.9990 0.9874 0.2283; 0.1754 0.2367 0.2294; 0.9936 0.1662 0.4777; 0.1451 0.4090 0.4725; 0.9990 0.0059 0.7169; 0.1477 0.2536 0.7173; 0.9946 0.1699 0.9672; 0.1601 0.4007 0.9732; 0.9976 0.5170 0.2240; 0.1561 0.7622 0.2248; 0.9861 0.6595 0.4816; 0.1565 0.9313 0.4753; 0.9958 0.5009 0.7208; 0.1505 0.7609 0.7210; 0.0002 0.6666 0.9630; 0.1558 0.9348 0.9710; 0.3394 0.0007 0.2254; 0.4901 0.2506 0.2263; 0.3333 0.1841 0.4786; 0.5160 0.4091 0.4791; 0.3374 0.9877 0.7218; 0.5151 0.2402 0.7244; 0.3213 0.1717 0.9685; 0.5097 0.4216 0.9680; 0.3391 0.4909 0.2257; 0.4999 0.7615 0.2267; 0.3300 0.6659 0.4751; 0.5179 0.9264 0.4784; 0.3182 0.4908 0.7214; 0.5161 0.7530 0.7197; 0.3394 0.6731 0.9705; 0.5077 0.9024 0.9686; 0.6749 0.9852 0.2276; 0.8344 0.2510 0.2292; 0.6710 0.1645 0.4762; 0.8326 0.4139 0.4776; 0.6751 0.9997 0.7206; 0.8317 0.2518 0.7179; 0.6811 0.1686 0.9741; 0.8186 0.4097 0.9685; 0.6496 0.4934 0.2272; 0.8439 0.7554 0.2262; 0.6817 0.6589 0.4728; 0.8373 0.9144 0.4825; 0.6830 0.5080 0.7193; 0.8337 0.7528 0.7198; 0.6578 0.6581 0.9716; 0.8528 0.9223 0.9642"}}, "run_times": ["one route's r²SCAN+rVV10 relaxations and elastic bands in our DFT code, with starts and steps from PET-MAD (96 atoms): 855 s on 8 vCPUs (AMD EPYC).", "a search for paths with PET-MAD, and its r²SCAN+rVV10 saddles in our DFT code, 2 runs (96 atoms): 2,341 to 4,348 s each on 16 vCPUs (AMD EPYC).", "r²SCAN+rVV10 single points in our DFT code, with a search for lower electronic states and Bader charges (96 atoms): 211 s on 16 vCPUs (AMD EPYC).", "the phases, bands and saddle relaxed again in r²SCAN, in our DFT code, with steps from PET-MAD (96 atoms): 434 s on 8 vCPUs (AMD EPYC).", "r²SCAN single points in our DFT code, with a search for lower electronic states (96 atoms): 128 s on 16 vCPUs (AMD EPYC).", "the phases, bands and saddle relaxed again in PBEsol, in our DFT code, with steps from PET-MAD (96 atoms): 392 s on 8 vCPUs (AMD EPYC).", "PBEsol single points in our DFT code, with a search for lower electronic states (96 atoms): 32 s on 16 vCPUs (AMD EPYC).", "the phases, bands and saddle relaxed again in LDA, in our DFT code, with steps from PET-MAD (96 atoms): 531 s on 8 vCPUs (AMD EPYC).", "LDA single points in our DFT code, with a search for lower electronic states (96 atoms): 30 s on 16 vCPUs (AMD EPYC).", "HSE06 single points in our DFT code, with a search for lower electronic states (96 atoms): 27 s on one H200.", "r²SCAN+rVV10 single points in our DFT code, with a search for lower electronic states and Berry phases (96 atoms): 301 s on 16 vCPUs (AMD EPYC).", "r²SCAN single points in our DFT code, with a search for lower electronic states and Berry phases (96 atoms): 247 s on 16 vCPUs (AMD EPYC).", "PBEsol single points in our DFT code, with a search for lower electronic states and Berry phases (96 atoms): 76 s on 16 vCPUs (AMD EPYC).", "LDA single points in our DFT code, with a search for lower electronic states and Berry phases (96 atoms): 61 s on 16 vCPUs (AMD EPYC)."]}